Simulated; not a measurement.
{"material": "amorphous Sb₂₀Se₅₃.₆Te₂₆.₄", "family": "chalcogenide glasses", "design": {"Ge": 0, "As": 0, "Sb": 20, "Si": 0, "Ga": 0, "chalcogens": {"Se": 67, "Te": 33}}, "nominal_atomic_percent": {"Sb": 20, "Se": 53.6, "Te": 26.4}, "method": "A learned potential (a NEP fitted to r²SCAN-D3) cooled 16 melts of about 400 atoms from 1400 K at 0.5 K/ps in LAMMPS. The melts were cooled under 0.1 GPa, which was then released. The densities and neighbours are the potential's, at 300 K, over the 16 that stayed amorphous. The mean coordination counts an atom's neighbours, which lie within 1.18 times the sum of the covalent radii. The neighbours are counted in the same way. The rest are means over small cells, which the potential quenched faster. r²SCAN-D3 in the DFT code relaxed the atoms without spin, in a cell whose volume the potential had set, and HSE06 was run on the result. A gap lies between a cell's highest filled and lowest empty levels at Γ. The gap without tail states leaves about four orbitals per hundred atoms out of each band. The formation energy is from the elements' crystals, with no correction. The quench is many orders of magnitude faster than any real melt's, and the glass has no hydrogen or pores, so a deposited film may be denser or lighter. This composition may crystallise or unmix when it is really melted. In tests r²SCAN-D3 lowered the potential's resting cells by 20 to 75 meV/atom, so the potential's structures are approximate. No glass with Sb and without Ge was compared with measurements. In such selenides this potential has given Sb four Se at 2.72 Å, where measured Ge–Ga–Sb–Se glasses have three at 2.58 Å, so this network may be its artefact.", "check_against_measurements": {"summary": "This method's density was compared with 44 bulk chalcogenide glasses. It was 5% low on average and 12% low at worst, and a change between any two was off by 4.4% (root mean square). Between like glasses of one series it did no better than keeping the volume of an atom constant. The error follows the composition, for a reason that is unchecked. Ge–As–Se glasses with at most 25% Ge and at least 60% Se were 6 to 10% too light and GeS₂ 12%, while selenides with 33 to 40% Ge were within 2%, glasses with Ga within about 3%, and tellurides 0 to 5% too light. The number density is the same quantity over the known mean mass, so it has the same errors. No deposited film was compared, and nor was any gap, formation energy or coordination number.", "properties": {"density": {"bar": "met", "least_change_taken_as_resolved": "13%"}, "number density": {"bar": "met", "least_change_taken_as_resolved": "13%"}}}, "density_g_per_cm3": {"mean": 5.22, "standard_error": 0.005}, "atoms_per_nm3": {"mean": 31.321, "standard_error": 0.028}, "formation_energy_ev_per_atom": {"mean": -0.033, "standard_error": 0.004}, "each_glass_density_g_per_cm3": [5.188, 5.231, 5.222, 5.199, 5.22, 5.253, 5.241, 5.191, 5.193, 5.215, 5.232, 5.227, 5.217, 5.223, 5.236, 5.234], "small_cells": {"asked": 6, "relaxed": 6, "with_hse06": 6, "whose_relaxation_ended_early": 0, "with_crystalline_order": 0}, "run_times": ["a learned potential's quench at 0.5 K/ps in LAMMPS, 4 melts to a run, 4 runs (399 to 401 atoms): 6,904 to 7,020 s each on 4 vCPUs (AMD EPYC).", "a learned potential's quench of 6 small cells in LAMMPS (80 atoms): 196 s on 4 vCPUs (AMD EPYC).", "r²SCAN-D3 relaxation, 6 runs (79 to 80 atoms): 265 to 936 s each on 16 vCPUs (Intel Xeon).", "r²SCAN-D3 single point, 6 runs (79 to 80 atoms): 15 to 72 s each on 16 vCPUs (AMD EPYC, Intel Xeon).", "HSE06 single point, 6 runs (79 to 80 atoms): 395 to 830 s each on 16 vCPUs (Intel Xeon)."]}